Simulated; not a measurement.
{"formula": "Y3NiPt2", "space_group": "P2_1/m", "property": "optical response and colour of a metal", "method": {"name": "r²SCAN", "program": "dft", "known_error": "In our tests on 21 metals, its reflectance near 633 nm missed the measured one by 4 percentage points in the median, but by 19 to 28 in copper, TiN and AuAl₂, and in an earlier test by 38 in VN."}, "notes": ["The spectrum is that of independent particles, without local fields or spin–orbit coupling. The free electrons' damping isn't calculated, but taken as 0.1 eV. The transitions between bands are smeared by 0.1 eV, and their lifetimes, which would smooth peaks and dips, are left out.", "A reflectance is a flat surface's at normal incidence, and the colour is that of its mirror reflection in daylight. They and ε are means over polarisations. The film is free-standing and has that mean ε, and the sunlight is AM1.5G. The sphere is far smaller than the wavelength, and a value for a range is a mean over photon energy.", "The lowest plasmon is taken as the first energy at which ε₁ rises through zero with an ε₂ under 2, or under 5 if that zero is sharp. The strongest peak of energy loss can lie far higher. Over 8 eV ε₁ often grazes zero, so the plasmon can be many eV wide, and another zero could have counted. Its energy hasn't been tested against measurement."], "structure": {"cell": {"a": 5.533, "b": 4.368, "c": 10.766, "beta": 97.45}, "sites": [["Y", "2e", 0.0893, 0.25, 0.2848], ["Y", "2e", 0.2395, 0.25, 0.9545], ["Y", "2e", 0.389, 0.25, 0.6223], ["Ni", "2e", 0.717, 0.25, 0.8605], ["Pt", "2e", 0.5643, 0.25, 0.1885], ["Pt", "2e", 0.8534, 0.25, 0.5325]], "relaxed_in": "r²SCAN", "starting_structure": "a guess, made by putting other elements into another crystal's structure, and relaxing or resizing it with learned potentials"}, "values": {"unscreened_plasma_energy_of_free_electrons_eV": 3.22, "least_unscreened_plasma_energy_over_polarisations_eV": 2.65, "polarisation_of_plasmon_and_onset": "in the direction in which the crystal conducts best", "lowest_plasmon_eV": 12.01, "interband_onset_eV": null, "reflectance_percent": {"450 nm": 49, "550 nm": 52, "633 nm": 54, "650 nm": 55}, "permittivity_at_633_nm": {"ε1": -2.5, "ε2": 17}, "interband_ε2": {"0.5 eV": 64, "0.75 eV": 45, "1 eV": 30, "1.25 eV": 25, "1.5 eV": 24, "2 eV": 16, "3 eV": 11, "5 eV": 7.1}, "plasmonic_quality_−ε1/ε2_at_633_nm": 0.15, "colour_CIELAB": {"L*": 77, "a*": 1, "b*": 3, "C*": 3}, "sunlight_absorbed_by_an_opaque_piece_percent": 42, "daylight_through_a_10_nm_film_percent": 28, "width_of_hyperbolic_range_eV": 0.0, "absorption_of_a_small_sphere_in_water_um2_per_um3": {"400 to 700 nm": 19, "700 to 1350 nm": 5.8}, "mean_interband_ε2_from_800_to_2500_nm": 35}, "ground_state": {"method": "r²SCAN", "program": "dft", "energy_above_hull_meV_per_atom": 0, "magnetic_order": "none"}, "notes_on_the_results": {"notes": ["The free electrons' plasma energy is 3.22 eV (3.8 along b, 3.1 along c and 2.7 perpendicular to the bc plane). The plasmon is given for light polarised in the direction in which the crystal conducts best. That polarisation's ε₁ first rises through zero at 6.81 eV, but with an ε₂ of 3.5 that is too damped to count as a plasmon. With such a loss a zero counts only if its width is under a fifth of its energy, and this one's width is 1.63 eV. The lowest zero that is sharp, or has little loss, is the plasmon at 12.01 eV.", "For light polarised in the direction in which the crystal conducts best, the ε₂ of the transitions between bands is already over 1 at 0.3 eV, the lowest energy that is looked at, so no onset is given. A clear window, in which it stays under 1 just above the plasmon, is looked for only where the plasmon lies under 5 eV.", "At 633 nm, depending on the polarisation, the reflectance runs from 52 to 57%, a contrast of 6 points by the unrounded values.", "The absorption of a small sphere of it in water has no strong, clear peak between 0.5 and 5 eV, but rises to 67 μm² per μm³ by 5 eV. The sphere's plasmon needs ε₁ near −3.5 and a small ε₂.", "From 3.27 eV to 4.10 eV, ε₁ is negative for one polarisation and positive for another, and that is the widest of several such stretches. But to count as hyperbolic it has to be larger in size than ε₂ in both, and no such range is 0.05 eV wide. Within that stretch it comes nearest at 3.64 eV, where ε is −2.1 + 9.1i along b and 1.1 + 10i nearly perpendicular to the bc plane."]}, "run_times": {"this_property": ["r²SCAN single point with independent-particle optics (12 atoms, 224 k-points, 56-point k-mesh for the optics, 224 bands, k·p interpolation between the k-points): 61 s on 16 vCPUs (AMD EPYC)."]}}